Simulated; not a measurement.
{"material": "amorphous SiO₂/largely crystalline HfO₂ with an oxide layer of 50% Tb and 50% W", "family": "dipole layers between amorphous silica and largely crystalline hafnia", "design": {"dopant": "W", "codopant": "Tb", "share": 50}, "added_cations_1e14_per_cm2": {"Tb": 3.63, "W": 3.63}, "method": "Learned potentials made this structure. NEP89 quenched the two films, and PET-MAD relaxed them, and then, with every mass set to 25 u, melted the middle of the stack at 5000 K, held it at 3200 K for 4.5 ps, cooled it to 1400 K in 9 ps and then to 100 K, and relaxed it. r²SCAN in our DFT code at 500 eV (PAW, Γ point, dipole correction) then relaxed it for up to 12 steps, towards 0.12 eV/Å. Atoms tagged 0 stayed where the potentials put them, and those tagged 2 moved as one body. The undoped stacks' and crystalline oxides' values were calculated beforehand in our DFT code, with the same PAW files. A threshold shift is the vacuum step of a blank, which is the same stack with a layer of HfO₂, less this stack's. The learned potential is poor for open 4f shells, so it melted Y in place of Tb, and only the DFT relaxation tells the two apart. There Tb is trivalent, with its 4f electrons held in the core, so their levels are left out of the gap.", "check_against_measurements": "This method missed its check: for six elements, differences between mean shifts were 0.32 V off, where 0.25 was allowed and predicting no change gives 0.44. That supports a large change's direction, and not its size. The other quantities are unchecked. No measured shift was compared for Tb. No measured shift was compared for W.", "limits": "There is no silicon channel, gate metal or fixed charge, and the layer was put at the interface by hand. The potentials have no explicit long-range electrostatics. PET-MAD's energies favour large dipoles more than r²SCAN's do, so it probably exaggerates differences between layers. The slab's free faces can set its gap. The melt's height is fixed by an assumed volume for each oxide, which the added thickness mostly repeats.", "note": "This is one small glass. Its step scatters from glass to glass by 0.6 to 1.2 V, depending on the layer, so only the mean of many is a prediction. A state's shares are as our DFT code divides it among the atoms, and another division would give other shares.", "caution": "Some of these results are doubtful; see the notes after them.", "zero_of_the_shifts": "The blank only adds HfO₂ to HfO₂, which should shift nothing, yet its vacuum step lies 0.26 ± 0.05 V from that of the stack with no layer, for an unknown cause. So the zero of these shifts is unsure by about that much, and those from the blank were mostly more negative than the measured ones. This layer's mean shift is negative from the blank and positive from the stack with no layer, so the calculation doesn't show which way it moves a threshold.", "threshold_shift_of_all_cells_V": {"mean": -0.208, "standard_error": 0.063, "cells": 125, "mean_from_the_stack_with_no_layer": 0.048}, "left_out_of_the_mean_because": "the gap was under 0.2 eV", "r2SCAN": {"vacuum_step_hafnia_less_silica_eV": -3.07, "slab_gap_eV": 0.022, "highest_filled_state_shares": {"Si": 0.04, "O": 0.96, "Hf": 0.0, "Tb": 0.0, "W": 0.0}, "lowest_empty_state_shares": {"Si": 0.01, "O": 0.37, "Hf": 0.05, "Tb": 0.0, "W": 0.57}, "threshold_shift_V": 1.287, "largest_force_left_eV_per_angstrom": 0.047, "dopants": {"Tb": {"effective_coordination_number": 5.24, "oxygen_bond_angstrom": 2.261, "share_of_its_oxygens_on_Si": 0.32, "share_of_its_oxygens_on_Hf": 0.37}, "W": {"effective_coordination_number": 4.35, "oxygen_bond_angstrom": 1.834, "share_of_its_oxygens_on_Si": 0.21, "share_of_its_oxygens_on_Hf": 0.47}}, "Si_O_Si_bridges": 43, "oxygens_on_one_Si": 10, "O_O_bonds": 0}, "structure_from_the_learned_potentials": {"cell_angstrom": [10.5, 10.5, 30.0], "elements": "Si Si Si O O Si O Si O O O O O Si O Si O Si O O O Si O O Si O O O O O Si Si Si O Si Si O Si O O O O Si O Si O O O O O Si Si O O O Si Si O O O Si O O Si O O O O O O O O O O Hf O Hf Hf Hf O O Hf O O O O O O Hf Hf O Hf Hf O O Hf Hf O O Hf Hf Hf O O O Hf O Hf O Hf Hf O O O O O Hf O O Hf O O O O O O O O O O Hf O O O O O Hf O O Hf O O O Hf O O Tb O W W O O O Tb O O O O O O Tb O O O O O W W Tb O", "tags": "01111111100001010101110111110010001100111110011111000000000100001001011121112222112112211221212212122121211122121112112211112121121122212122222111111111111111111111111111", "positions_angstrom": [[6.223, 4.49, 6.514], [5.665, 4.301, 9.504], [8.14, 2.825, 10.492], [2.473, 4.278, 11.887], [4.652, 4.288, 13.397], [6.038, 4.864, 16.565], [9.406, 3.686, 9.982], [10.225, 8.639, 13.99], [7.623, 7.516, 10.829], [4.187, 0.811, 5.863], [7.568, 8.087, 5.965], [6.368, 3.982, 8.042], [7.666, 4.291, 5.766], [5.121, 8.285, 12.468], [9.73, 7.758, 7.446], [3.309, 3.472, 13.072], [4.166, 2.169, 8.057], [7.834, 8.772, 11.835], [9.373, 4.705, 7.7], [5.8, 8.196, 16.23], [2.249, 2.246, 10.321], [2.488, 9.874, 13.375], [4.89, 8.663, 6.318], [9.604, 9.186, 19.36], [4.643, 5.729, 14.128], [5.87, 5.841, 9.871], [5.883, 5.647, 15.175], [7.404, 10.094, 10.957], [3.679, 10.112, 8.157], [10.27, 10.38, 7.174], [7.491, 0.09, 9.362], [9.988, 9.17, 8.188], [6.169, 7.696, 6.774], [6.127, 0.39, 8.339], [6.259, 7.373, 9.93], [2.507, 3.865, 10.283], [9.416, 6.224, 5.416], [9.2, 7.764, 5.911], [10.217, 4.598, 13.618], [1.277, 4.538, 9.443], [3.931, 9.136, 13.1], [10.4, 7.311, 15.089], [3.111, 1.254, 11.269], [8.571, 9.499, 8.865], [10.389, 3.931, 8.713], [5.169, 8.225, 10.834], [8.163, 1.543, 9.53], [6.633, 3.44, 10.504], [2.188, 0.14, 11.959], [9.218, 8.496, 12.661], [9.216, 4.729, 6.07], [3.746, 9.859, 6.537], [6.428, 7.874, 8.397], [5.076, 3.48, 5.908], [2.205, 9.547, 5.996], [0.645, 10.102, 5.84], [0.906, 2.618, 6.171], [0.977, 9.071, 8.808], [0.717, 1.18, 5.368], [4.048, 4.128, 9.753], [3.995, 2.358, 6.437], [5.842, 6.102, 6.476], [2.51, 2.918, 6.045], [4.596, 0.791, 8.82], [4.394, 0.754, 10.403], [0.59, 2.769, 7.791], [10.373, 3.712, 5.494], [1.246, 8.813, 13.494], [10.183, 8.895, 5.145], [5.056, 6.785, 12.995], [3.808, 2.064, 12.484], [7.689, 3.852, 14.544], [9.739, 4.754, 23.032], [7.421, 5.212, 17.303], [8.065, 4.964, 19.254], [6.236, 1.14, 19.223], [0.99, 0.619, 23.326], [6.238, 8.527, 24.422], [2.734, 3.281, 24.425], [6.238, 10.001, 23.033], [2.691, 5.977, 19.242], [9.846, 2.444, 20.738], [6.238, 2.029, 22.84], [0.912, 0.94, 21.101], [8.077, 6.196, 21.024], [4.486, 1.984, 24.798], [0.988, 1.989, 24.798], [4.572, 0.893, 21.142], [6.322, 2.455, 20.804], [9.738, 3.283, 24.425], [2.74, 10.004, 23.039], [9.726, 7.583, 20.676], [6.235, 3.28, 24.424], [8.126, 3.508, 20.846], [0.988, 7.237, 24.798], [9.741, 8.532, 24.427], [4.557, 10.336, 19.373], [2.739, 2.031, 22.839], [3.789, 8.464, 18.122], [4.488, 0.617, 23.324], [4.486, 5.866, 23.318], [7.959, 10.278, 19.486], [6.241, 7.278, 22.836], [1.131, 3.458, 20.557], [7.984, 1.984, 24.796], [0.808, 10.336, 19.108], [7.841, 8.777, 20.959], [2.768, 2.197, 20.704], [7.989, 7.234, 24.791], [0.988, 5.871, 23.322], [6.17, 7.707, 20.854], [0.984, 4.431, 24.851], [9.787, 2.124, 14.874], [9.808, 3.872, 18.884], [8.512, 2.529, 12.078], [4.487, 4.426, 24.846], [1.315, 4.502, 18.665], [4.495, 6.14, 21.204], [9.744, 2.034, 22.841], [2.739, 8.53, 24.425], [7.588, 0.073, 17.367], [9.509, 6.626, 18.837], [0.726, 8.684, 17.527], [6.121, 6.534, 19.238], [7.986, 4.427, 24.847], [0.667, 5.864, 17.109], [9.741, 10.004, 23.038], [7.961, 0.966, 21.17], [6.527, 1.08, 15.319], [6.237, 4.751, 23.033], [2.626, 7.333, 20.754], [4.451, 3.416, 21.068], [4.49, 7.232, 24.791], [2.737, 7.281, 22.838], [9.749, 7.283, 22.839], [8.458, 8.0, 16.793], [7.987, 5.866, 23.32], [1.307, 8.693, 20.303], [2.735, 4.754, 23.036], [7.988, 0.616, 23.325], [4.49, 9.674, 24.85], [7.987, 9.676, 24.85], [0.99, 9.68, 24.855], [4.464, 4.84, 19.599], [2.604, 0.267, 14.69], [4.814, 5.769, 17.436], [1.358, 5.117, 15.094], [0.864, 6.304, 21.204], [10.12, 7.429, 17.054], [6.36, 1.596, 17.002], [1.037, 0.816, 17.354], [9.619, 1.168, 19.154], [2.741, 0.619, 19.352], [7.475, 9.526, 15.389], [3.223, 6.052, 14.798], [6.239, 3.95, 19.353], [4.628, 0.822, 17.376], [3.087, 3.42, 18.93], [6.631, 8.837, 13.022], [1.283, 3.473, 16.898], [2.723, 1.7, 16.212], [5.455, 3.325, 16.614], [7.753, 2.621, 17.503], [2.446, 3.271, 14.436], [9.493, 9.763, 14.851], [4.364, 8.695, 20.7], [9.052, 3.257, 13.712], [5.284, 7.613, 17.783], [9.891, 2.214, 17.107], [6.213, 8.963, 18.909]]}, "structure_after_r2SCAN": {"cell_angstrom": [10.5, 10.5, 30.0], "elements": "Si Si Si O O Si O Si O O O O O Si O Si O Si O O O Si O O Si O O O O O Si Si Si O Si Si O Si O O O O Si O Si O O O O O Si Si O O O Si Si O O O Si O O Si O O O O O O O O O O Hf O Hf Hf Hf O O Hf O O O O O O Hf Hf O Hf Hf O O Hf Hf O O Hf Hf Hf O O O Hf O Hf O Hf Hf O O O O O Hf O O Hf O O O O O O O O O O Hf O O O O O Hf O O Hf O O O Hf O O Tb O W W O O O Tb O O O O O O Tb O O O O O W W Tb O", "tags": "01111111100001010101110111110010001100111110011111000000000100001001011121112222112112211221212212122121211122121112112211112121121122212122222111111111111111111111111111", "positions_angstrom": [[6.223, 4.49, 6.514], [5.624, 4.33, 9.469], [8.099, 2.836, 10.392], [2.355, 4.409, 11.761], [4.44, 4.401, 13.359], [5.614, 5.222, 16.395], [9.413, 3.684, 9.989], [9.972, 8.911, 13.859], [7.455, 7.563, 10.84], [4.187, 0.811, 5.863], [7.568, 8.087, 5.965], [6.368, 3.982, 8.042], [7.666, 4.291, 5.766], [4.893, 8.409, 12.297], [9.73, 7.758, 7.446], [3.102, 3.602, 12.978], [4.166, 2.169, 8.057], [7.632, 8.878, 11.748], [9.373, 4.705, 7.7], [5.329, 8.647, 15.955], [2.174, 2.346, 10.22], [2.287, 10.012, 13.239], [4.89, 8.663, 6.318], [9.096, 9.607, 19.081], [4.371, 5.914, 13.916], [5.774, 5.867, 9.872], [5.592, 5.971, 14.985], [7.276, 10.197, 10.874], [3.679, 10.112, 8.157], [10.27, 10.38, 7.174], [7.494, 0.118, 9.286], [9.988, 9.17, 8.188], [6.169, 7.696, 6.774], [6.127, 0.39, 8.339], [6.134, 7.404, 9.895], [2.46, 3.956, 10.18], [9.416, 6.224, 5.416], [9.2, 7.764, 5.911], [10.004, 4.846, 13.329], [1.246, 4.641, 9.349], [3.72, 9.24, 12.986], [10.052, 7.58, 14.918], [3.006, 1.351, 11.178], [8.571, 9.499, 8.865], [10.389, 3.931, 8.713], [5.027, 8.354, 10.673], [8.169, 1.577, 9.415], [6.603, 3.471, 10.46], [2.034, 0.244, 11.807], [9.018, 8.681, 12.545], [9.216, 4.729, 6.07], [3.746, 9.859, 6.537], [6.428, 7.874, 8.397], [5.076, 3.48, 5.908], [2.205, 9.547, 5.996], [0.645, 10.102, 5.84], [0.906, 2.618, 6.171], [0.977, 9.071, 8.808], [0.717, 1.18, 5.368], [4.008, 4.159, 9.683], [3.995, 2.358, 6.437], [5.842, 6.102, 6.476], [2.51, 2.918, 6.045], [4.596, 0.791, 8.82], [4.337, 0.834, 10.4], [0.59, 2.769, 7.791], [10.373, 3.712, 5.494], [1.008, 9.013, 13.407], [10.183, 8.895, 5.145], [4.795, 6.878, 12.715], [3.602, 2.173, 12.444], [7.537, 4.064, 14.372], [9.236, 5.276, 22.766], [7.008, 5.573, 17.112], [7.581, 5.411, 19.05], [5.737, 1.568, 18.97], [0.487, 1.142, 23.059], [5.736, 9.05, 24.156], [2.232, 3.803, 24.158], [5.736, 10.524, 22.766], [2.198, 6.407, 19.003], [9.344, 2.9, 20.459], [5.735, 2.551, 22.573], [0.42, 1.405, 20.85], [7.58, 6.679, 20.805], [3.984, 2.507, 24.531], [0.485, 2.512, 24.531], [4.065, 1.366, 20.874], [5.811, 2.902, 20.526], [9.235, 3.805, 24.158], [2.237, 10.526, 22.772], [9.252, 8.052, 20.422], [5.732, 3.802, 24.158], [7.626, 3.97, 20.61], [0.485, 7.76, 24.532], [9.238, 9.054, 24.16], [4.058, 10.748, 19.096], [2.236, 2.554, 22.573], [3.345, 8.886, 17.931], [3.985, 1.14, 23.058], [3.983, 6.388, 23.051], [7.459, 10.712, 19.239], [5.738, 7.8, 22.569], [0.647, 3.9, 20.326], [7.481, 2.507, 24.529], [0.298, 10.756, 18.855], [7.366, 9.251, 20.733], [2.288, 2.64, 20.427], [7.486, 7.757, 24.525], [0.484, 6.393, 23.055], [5.693, 8.179, 20.57], [0.481, 4.954, 24.584], [9.69, 2.391, 14.658], [9.324, 4.285, 18.665], [8.391, 2.518, 11.99], [3.984, 4.948, 24.579], [0.838, 4.916, 18.443], [4.014, 6.62, 20.935], [9.241, 2.556, 22.574], [2.236, 9.052, 24.158], [7.115, 0.43, 17.127], [9.077, 7.015, 18.636], [0.3, 9.025, 17.338], [5.695, 6.964, 18.982], [7.484, 4.949, 24.58], [0.22, 6.205, 16.896], [9.238, 10.526, 22.771], [7.469, 1.444, 20.916], [6.166, 1.457, 15.039], [5.734, 5.274, 22.766], [2.158, 7.813, 20.471], [3.953, 3.886, 20.831], [3.987, 7.755, 24.525], [2.234, 7.803, 22.571], [9.246, 7.806, 22.572], [8.032, 8.322, 16.556], [7.484, 6.388, 23.054], [0.791, 9.152, 20.096], [2.232, 5.276, 22.769], [7.485, 1.138, 23.058], [3.987, 10.197, 24.583], [7.484, 10.198, 24.584], [0.488, 10.202, 24.588], [3.974, 5.288, 19.345], [2.385, 0.438, 14.53], [4.376, 6.118, 17.202], [1.044, 5.402, 14.885], [0.389, 6.779, 20.961], [9.697, 7.777, 16.835], [5.918, 1.956, 16.717], [0.496, 1.148, 17.088], [9.13, 1.592, 18.906], [2.243, 1.062, 19.06], [7.114, 9.859, 15.124], [2.936, 6.266, 14.54], [5.746, 4.386, 19.114], [4.2, 1.167, 17.094], [2.618, 3.848, 18.701], [6.389, 8.959, 12.903], [0.847, 3.837, 16.712], [2.259, 1.945, 15.99], [5.023, 3.685, 16.396], [7.286, 2.975, 17.28], [2.146, 3.49, 14.292], [9.205, 10.045, 14.684], [3.869, 9.167, 20.49], [8.888, 3.474, 13.5], [4.855, 8.015, 17.504], [9.427, 2.646, 16.86], [5.735, 9.405, 18.707]]}, "notes_on_the_results": {"known_limit": "Where our DFT code holds a lanthanide's 4f shell in the core, it uses pslibrary's PAW files with an added f projector. That projector was set by agreement with VASP, so a repeat in VASP isn't wholly independent. "}, "run_times": ["melt and quench of 2 cells with the learned potential PET-MAD, 64 runs (170 atoms): 2,822 to 5,839 s each on 4 vCPUs (AMD EPYC, Intel Xeon).", "r²SCAN relaxation in our DFT code, 128 runs (170 atoms): 163 to 1,241 s each on 16 vCPUs (AMD EPYC, Intel Xeon).", "HSE06 single point in our DFT code, 3 runs (170 atoms): 606 to 1,069 s each on 16 vCPUs (AMD EPYC, Intel Xeon)."]}